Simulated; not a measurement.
{"formula": "Cs2MgSn3Se8", "space_group": "P2_12_12_1", "property": "formation and cohesive energy", "units": {"formation energy": "eV per atom", "cohesive energy": "eV per atom"}, "notes": ["The measured volume is a single paper's, mostly at room temperature, and other papers' can differ from it by 1 or 2%.", "These energies are for 0 K, without zero-point motion, and without spin–orbit coupling unless their method names it.", "The starting structure is a measured one from the Crystallography Open Database, with 56 atoms in the primitive cell.", "A method without structure_from relaxed the crystal itself. Its time sums all of its runs on this crystal, with any search of magnetic orders. A method with structure_from starts from that ground state, whose runs its time leaves out, and so does one with relaxed_again_from, which then relaxes the crystal by its own method. Runs on elements and free atoms, which many crystals share, are mostly left out too. Machines differ, so like runs' times can differ severalfold. K-points are counted before symmetry."], "caution": "Some of these results are doubtful; see the notes after them.", "calculated": {"the local density approximation": [{"method": "LDA", "program": "our DFT code", "notes": ["Its PAW files were made for PBE, and in tests two programs' LDA formation energies typically differed by 0.01 eV per atom, and by 0.02 in oxides."], "values": {"formation energy": -0.716}, "volume_above_measured_percent": -8.1, "vCPU_hours": 2.1, "longest_run": "Our DFT code, LDA single point with band energies (56 atoms, 16 k-points, bands at 80 k-points): 3.0 min on 16 vCPUs (AMD EPYC)"}], "GGAs": [{"method": "AM05", "program": "VASP 6.6.1", "values": {"formation energy": -0.742}, "volume_above_measured_percent": 9.8}, {"method": "BLYP", "program": "our DFT code", "caution": "Some of these results are doubtful; see the notes after them.", "values": {"formation energy": -0.793}, "volume_above_measured_percent": 29.5, "vCPU_hours": 3.4, "longest_run": "Our DFT code, BLYP single point with band energies (56 atoms, 4 k-points, bands at 68 k-points): 6.8 min on 16 vCPUs (Intel Xeon)"}, {"method": "PBE", "program": "VASP 6.6.1", "values": {"formation energy": -0.76}, "volume_above_measured_percent": 12.6}, {"method": "PBE", "program": "our DFT code", "values": {"formation energy": -0.761}, "volume_above_measured_percent": 12.5, "vCPU_hours": 4.0, "longest_run": "Our DFT code, PBE single point with band energies (56 atoms, 6 k-points, bands at 68 k-points): 7.5 min on 16 vCPUs (AMD EPYC)"}, {"method": "PBEsol", "program": "our DFT code", "values": {"formation energy": -0.721}, "volume_above_measured_percent": -1.1, "vCPU_hours": 1.9, "longest_run": "Our DFT code, PBEsol single point with band energies (56 atoms, 6 k-points, bands at 27 k-points): 2.5 min on 16 vCPUs (AMD EPYC)"}, {"method": "PBEsol", "program": "VASP 6.6.1", "values": {"formation energy": -0.719}, "volume_above_measured_percent": -1.2}, {"method": "revPBE", "program": "our DFT code", "caution": "Some of these results are doubtful; see the notes after them.", "values": {"formation energy": -0.755}, "volume_above_measured_percent": 28.2, "vCPU_hours": 2.7, "longest_run": "Our DFT code, revPBE single point with band energies (56 atoms, 4 k-points, bands at 68 k-points): 4.0 min on 16 vCPUs (AMD EPYC)"}, {"method": "RPBE", "program": "our DFT code", "caution": "Some of these results are doubtful; see the notes after them.", "values": {"formation energy": -0.755}, "volume_above_measured_percent": 29.9, "vCPU_hours": 2.8, "longest_run": "Our DFT code, RPBE single point with band energies (56 atoms, 4 k-points, bands at 68 k-points): 3.2 min on 16 vCPUs (AMD EPYC)"}], "GGAs with dispersion forces": [{"method": "BEEF-vdW", "program": "VASP 6.6.1", "values": {"formation energy": -0.787}, "volume_above_measured_percent": 13.3}, {"method": "optB86b-vdW", "program": "VASP 6.6.1", "values": {"formation energy": -0.755}, "volume_above_measured_percent": -0.6}, {"method": "optB88-vdW", "program": "VASP 6.6.1", "values": {"formation energy": -0.78}, "volume_above_measured_percent": 1.3}, {"method": "PBE+D3", "program": "our DFT code", "values": {"formation energy": -0.732}, "volume_above_measured_percent": -1.2, "vCPU_hours": 1.5, "longest_run": "Our DFT code, PBE+D3 single point with band energies (56 atoms, 6 k-points, bands at 28 k-points): 2.1 min on 16 vCPUs (Intel Xeon)"}, {"method": "rev-vdW-DF2", "program": "VASP 6.6.1", "values": {"formation energy": -0.747}, "volume_above_measured_percent": 0.0}, {"method": "revPBE+D3", "program": "our DFT code", "values": {"formation energy": -0.708}, "volume_above_measured_percent": -2.5, "vCPU_hours": 1.5, "longest_run": "Our DFT code, revPBE+D3 single point (56 atoms, 6 k-points, spin-polarised): 1.8 min on 16 vCPUs (AMD EPYC)"}, {"method": "rVV10", "program": "VASP 6.6.1", "values": {"formation energy": -0.735}, "volume_above_measured_percent": 1.5}, {"method": "vdW-DF-cx", "program": "VASP 6.6.1", "values": {"formation energy": -0.736}, "volume_above_measured_percent": -1.8}, {"method": "vdW-DF2", "program": "VASP 6.6.1", "values": {"formation energy": -0.777}, "volume_above_measured_percent": 12.1}, {"method": "vdW-DF3-opt2", "program": "VASP 6.6.1", "values": {"formation energy": -0.738}, "volume_above_measured_percent": -1.7}], "meta-GGAs": [{"method": "LAK", "program": "VASP 6.6.1", "values": {"formation energy": -0.85}, "volume_above_measured_percent": 7.3}, {"method": "MS2", "program": "VASP 6.6.1", "values": {"formation energy": -0.805}, "volume_above_measured_percent": 6.2}, {"method": "r²SCAN", "program": "our DFT code", "values": {"formation energy": -0.895, "cohesive energy": 3.26}, "volume_above_measured_percent": 5.7, "vCPU_hours": 2.6, "longest_run": "Our DFT code, r²SCAN relaxation (56 atoms, 24 k-points, 2 steps): 2.5 min on 16 vCPUs (Intel Xeon)"}, {"method": "r²SCAN", "program": "VASP 6.6.1", "values": {"formation energy": -0.894, "cohesive energy": 3.25}, "volume_above_measured_percent": 5.5}, {"method": "r²SCAN+D3", "program": "our DFT code", "values": {"formation energy": -0.891}, "volume_above_measured_percent": 0.6, "vCPU_hours": 2.0, "longest_run": "Our DFT code, r²SCAN+D3 single point with band energies (56 atoms, 6 k-points, bands at 22 k-points): 2.2 min on 16 vCPUs (Intel Xeon)"}, {"method": "r²SCAN+D4", "program": "our DFT code", "values": {"formation energy": -0.884}, "volume_above_measured_percent": 2.2, "vCPU_hours": 1.9, "longest_run": "Our DFT code, r²SCAN+D4 single point with band energies (56 atoms, 6 k-points, bands at 22 k-points): 2.2 min on 16 vCPUs (Intel Xeon)"}, {"method": "r²SCAN+rVV10", "program": "our DFT code", "values": {"formation energy": -0.889, "cohesive energy": 3.42}, "volume_above_measured_percent": -0.2, "vCPU_hours": 1.9, "longest_run": "Our DFT code, r²SCAN+rVV10 single point with band energies (56 atoms, 6 k-points, bands at 27 k-points): 2.3 min on 16 vCPUs (Intel Xeon)"}, {"method": "r²SCAN+rVV10, corrected for spin–orbit coupling", "program": "our DFT code", "structure_from": "r²SCAN+rVV10", "spin_orbit_shift_from": {"formation energy": "r²SCAN+rVV10+SOC in our DFT code"}, "values": {"formation energy": -0.887}, "vCPU_hours": 1.8, "longest_run": "Our DFT code, r²SCAN+rVV10+SOC single point with band energies (56 atoms, 4 k-points, bands at 11 k-points): 6.9 min on 16 vCPUs (Intel Xeon)"}, {"method": "r²SCAN, corrected for spin–orbit coupling", "program": "our DFT code", "structure_from": "r²SCAN", "spin_orbit_shift_from": {"formation energy": "r²SCAN+SOC in our DFT code"}, "values": {"formation energy": -0.893}, "vCPU_hours": 4.1, "longest_run": "Our DFT code, r²SCAN+SOC single point with band energies (56 atoms, 4 k-points, bands at 12 k-points): 15 min on 16 vCPUs (Intel Xeon)"}], "hybrid functionals": [{"method": "B3LYP", "program": "our DFT code", "caution": "Some of these results are doubtful; see the notes after them.", "values": {"formation energy": -0.885}, "volume_above_measured_percent": 23.8, "vCPU_hours": 12, "longest_run": "Our DFT code, r²SCAN single point with band energies (56 atoms, 6 k-points, bands at 68 k-points): 14 min on 16 vCPUs (AMD EPYC)"}, {"method": "HSE06", "program": "our DFT code", "caution": "Some of these results are doubtful; see the notes after them.", "values": {"formation energy": -0.856}, "volume_above_measured_percent": 11.2, "vCPU_hours": 20, "longest_run": "Our DFT code, r²SCAN relaxation (56 atoms, 24 k-points, 9 steps): 13 min on 16 vCPUs (AMD EPYC)"}, {"method": "HSE06+D3", "program": "our DFT code", "values": {"formation energy": -0.87}, "volume_above_measured_percent": -5.2, "vCPU_hours": 14, "longest_run": "Our DFT code, r²SCAN+rVV10 relaxation (56 atoms, 24 k-points, 8 steps): 13 min on 16 vCPUs (Intel Xeon)"}, {"method": "HSEsol", "program": "our DFT code", "values": {"formation energy": -0.846}, "volume_above_measured_percent": 0.9, "vCPU_hours": 352, "longest_run": "Our DFT code, HSEsol single point with band energies, unfinished (56 atoms, 4 k-points, bands at 3 k-points): 10 h on 32 vCPUs (AMD EPYC)"}, {"method": "PBE0", "program": "our DFT code", "values": {"formation energy": -0.867}, "volume_above_measured_percent": 10.5, "vCPU_hours": 20, "longest_run": "Our DFT code, r²SCAN single point with band energies (56 atoms, 6 k-points, bands at 68 k-points): 15 min on 16 vCPUs (Intel Xeon)"}, {"method": "r²SCAN0", "program": "our DFT code", "values": {"formation energy": -0.946}, "volume_above_measured_percent": 5.1, "vCPU_hours": 10.0, "longest_run": "Our DFT code, r²SCAN relaxation (56 atoms, 24 k-points, 7 steps): 5.5 min on 16 vCPUs (Intel Xeon)"}, {"method": "r²SCANh", "program": "our DFT code", "values": {"formation energy": -0.918}, "volume_above_measured_percent": 5.4, "vCPU_hours": 9.3, "longest_run": "Our DFT code, r²SCANh single point with band energies (56 atoms, 4 k-points, bands at 2 k-points): 5.9 min on 32 vCPUs (Intel Xeon)"}, {"method": "HSE06, corrected for spin–orbit coupling", "program": "our DFT code", "structure_from": "HSE06", "spin_orbit_shift_from": {"formation energy": "r²SCAN+SOC in our DFT code"}, "caution": "Some of these results are doubtful; see the notes after them.", "values": {"formation energy": -0.854}, "vCPU_hours": 9.1, "longest_run": "Our DFT code, HSE06+SOC single point (56 atoms, 4 k-points): 15 min on 32 vCPUs (Intel Xeon)"}]}, "without_a_value": [{"methods": ["HSE06 in VASP"], "why": "It gave no result. The cell is over our size limit for HSE06 in VASP, which counts its volume, electrons and k-points."}, {"methods": ["r²SCAN in ABINIT"], "why": "It gave no result. Our own script stopped ABINIT's run of band energies, because its log had been silent for 30 minutes. But ABINIT logs only the first k-point of such a run, so it was probably still working. That is listed as an error, though the stop was ours."}, {"methods": ["SCAN in VASP"], "why": "It gave no result. It was stopped before it finished."}, {"methods": ["revTPSS in VASP"], "why": "Our set-up doesn't run it."}, {"methods": ["r²SCAN-L in VASP"], "why": "Our set-up doesn't run it."}, {"methods": ["OFR2 in VASP"], "why": "Our set-up doesn't run it."}], "notes_on_the_results": {"notes_on_several_methods": [{"methods": ["BLYP", "revPBE", "RPBE", "B3LYP", "HSE06", "HSE06, corrected for spin–orbit coupling"], "note": "Its relaxation moved far from the starting structure, so its bonding may differ from the real crystal's."}]}}